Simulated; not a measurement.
{"formula": "CaZrV2O8", "space_group": "I-4m2", "property": "dielectric response", "method": {"name": "r²SCAN perturbation theory, at 0 K", "program": "dft", "known_error": "In our tests against measurements, in r²SCAN, electronic permittivities under 5, in transition metals' compounds, were typically 10% off (4 crystals), and static ones under 20 were 4% off (85, mostly measured at room temperature)."}, "notes": ["The indices and the reflectance, at normal incidence, hold well below the gap and above the vibrations, and the polarisability is by Clausius and Mossotti's relation. A single permittivity is a mean over directions, and the single index and the reflectance follow from the mean electronic permittivity. The principal indices are listed lowest first, and the birefringence is their spread.", "Tensors have x along a and y in the plane of a and b, and a Born tensor is that of the atom at its site's listed position, with a row for each direction of the field. An element's sites are numbered in the structure's order.", "The listed frequencies are harmonic, at Γ and transverse, with each degenerate set given once. Stability away from Γ wasn't calculated.", "The static permittivity is for a cell that keeps its shape, so it leaves out any part from a piezoelectric strain.", "The remaining notes are on the crystal's structure and ground state.", "In our tests on thirteen oxides of pentavalent V, the gap in r²SCAN was from 13% narrower than the measured one to 30% wider, and more often wider."], "values": {"static_permittivity": 15.5, "electronic_permittivity": 4.39, "ionic_permittivity": 11.1, "refractive_index": 2.1, "principal_refractive_indices": [2.018, 2.018, 2.242], "birefringence": 0.224, "reflectance_below_the_gap": 0.125, "electronic_polarisability_Å3_per_formula_unit": 19.1, "static_permittivity_tensor": [[12.7, 0, 0], [0, 12.7, 0], [0, 0, 21.1]], "electronic_permittivity_tensor": [[4.07, 0, 0], [0, 4.07, 0], [0, 0, 5.03]], "born_charges_e": [{"site": "Ca", "mean": 2.68, "tensor": [[2.66, 0, 0], [0, 2.66, 0], [0, 0, 2.73]]}, {"site": "Zr", "mean": 6.27, "tensor": [[5.81, 0, 0], [0, 5.81, 0], [0, 0, 7.2]]}, {"site": "V1", "mean": 4.31, "tensor": [[4.39, 0, 0], [0, 4.39, 0], [0, 0, 4.16]]}, {"site": "V2", "mean": 3.87, "tensor": [[2.81, 0, 0], [0, 2.81, 0], [0, 0, 5.98]]}, {"site": "O1", "mean": -2.27, "tensor": [[-3.98, 0, -1.65], [0, -0.78, 0], [-1.44, 0, -2.04]]}, {"site": "O2", "mean": -2.01, "tensor": [[-2.19, 0, -0.81], [0, -0.87, 0], [-0.97, 0, -2.98]]}], "infrared_active_frequencies_cm-1": [152, 167, 179, 198, 236, 247, 300, 302, 328, 406, 424, 508, 770, 775, 854, 860], "permittivity_that_each_adds": [0.13, 0.07, 1.5, 2.76, 3.04, 1.4, 0.17, 0.2, 0.02, 0.0, 0.0, 0.06, 1.19, 0.32, 0.01, 0.25], "other_optical_frequencies_cm-1": [88, 200, 264, 364, 378, 473, 897, 921], "highest_polar_longitudinal_frequency_cm-1": 979}, "structure": {"cell": {"a": 7.011, "c": 6.143}, "sites": [["Ca", "2a", 0, 0, 0], ["Zr", "2c", 0, 0.5, 0.25], ["V", "2b", 0, 0, 0.5], ["V", "2d", 0, 0.5, 0.75], ["O", "8i", 0.1964, 0, 0.6649], ["O", "8i", 0.3219, 0, 0.0612]], "relaxed_in": "r²SCAN", "starting_structure": "a calculated one from the Materials Project"}, "ground_state": {"method": "r²SCAN", "program": "dft", "energy_above_hull_meV_per_atom": 0, "magnetic_order": "none"}, "notes_on_the_results": {"notes": ["Of the 11.1 that the ions add to the mean permittivity, 3.04 comes from the vibration at 236 cm⁻¹ (kinetic energy 46% O, 24% Ca, 16% Zr and 14% V), 2.76 from that at 198 cm⁻¹ (44% O, 30% Zr and 21% V) and 1.50 from that at 179 cm⁻¹ (53% Zr, 25% Ca and 12% V). The lowest vibration that adds 0.1 or more is at 152 cm⁻¹ (37% V, 33% O, 17% Zr and 13% Ca), and adds 0.13. The polar vibrations' mean frequency, weighted by what each adds and taken over inverse squares, is 230 cm⁻¹.", "The lowest optical vibration's kinetic energy is 100% O, and the highest one's 100% O."]}, "run_times": {"this_property": ["r²SCAN DFPT Γ-point phonons, permittivity and Born charges with their ground state (12 atoms, 5×5×5 k-mesh, further k-points of its own for the field's response): 1.8 min on 4 vCPUs (Intel Xeon Platinum 8488C)."]}}